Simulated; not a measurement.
{"formula": "Rb(NH3)2Se", "space_group": "C2/c", "property": "one free layer's structure and bands, and the energy to peel it off the crystal", "method": {"name": "r²SCAN+rVV10", "program": "dft", "known_error": "In our tests its exfoliation energies lay within the wide scatter of measurements for three crystals and 35% under the one measurement for a fourth, and of gapless layers only graphene has been compared, whose work function it put 0.3 eV too low."}, "notes": ["The layers touch through hydrogen atoms and may be held by hydrogen bonds, which hold none of the crystals in our tests.", "The layer's values leave out spin–orbit coupling.", "The shortest contact between the crystal's layers is H–H.", "The layer was relaxed with about 14 Å of vacuum between its images, keeping its symmetry, and wasn't tested for distortions or unstable vibrations. Its cell is converged to about 0.3% by its stress, with any steps made between relaxations in fixed cells.", "The space group and the ground state are the bulk crystal's, as are the sizes of the errors in the later notes, though their warnings about the method hold for the layer too."], "caution": "The crystal's structure or ground state is in some doubt; see the notes after the results.", "structure": {"free_layer": {"layer_group_in_its_standard_setting": "p112/a", "cell": {"a": 5.296, "b": 5.456, "gamma": 107.15}, "columns": ["element", "x", "y", "height_Å"], "atoms": [["Rb", 0.75, 0.0, -1.673], ["Rb", 0.25, 0.0, 1.673], ["N", 0.0463, 0.7098, -3.467], ["N", 0.4537, 0.2902, -3.467], ["N", 0.5463, 0.7098, 3.467], ["N", 0.9537, 0.2902, 3.467], ["H", 0.2201, 0.7909, -3.945], ["H", 0.2799, 0.2091, -3.945], ["H", 0.5375, 0.4593, -3.941], ["H", 0.9625, 0.5407, -3.941], ["H", 0.099, 0.6582, -2.543], ["H", 0.401, 0.3418, -2.543], ["H", 0.599, 0.6582, 2.543], ["H", 0.901, 0.3418, 2.543], ["H", 0.0375, 0.4593, 3.941], ["H", 0.4625, 0.5407, 3.941], ["H", 0.7201, 0.7909, 3.945], ["H", 0.7799, 0.2091, 3.945], ["Se", 0.25, 0.5, -0.32], ["Se", 0.75, 0.5, 0.32]], "relaxed_in": "r²SCAN+rVV10"}, "bulk_crystal": {"cell": {"a": 6.393, "b": 19.078, "c": 5.314, "beta": 126.02}, "sites": [["Rb", "4e", 0, 0.0874, 0.25], ["N", "8f", 0.2058, 0.3178, 0.1709], ["H", "8f", 0.0523, 0.2848, 0.0824], ["H", "8f", 0.1275, 0.3663, 0.0799], ["H", "8f", 0.2096, 0.1955, 0.935], ["Se", "4e", 0, 0.5168, 0.25]], "relaxed_in": "r²SCAN+rVV10", "starting_structure": "a calculated one from the Alexandria database"}}, "values": {"exfoliation_energy_meV_per_Å2": 12.1, "exfoliation_energy_meV_per_atom": 17, "layer_band_gap_eV": 0.0, "layer_work_function_eV": 2.0, "layer_magnetic_order": "none", "layer_thickness_between_outermost_nuclei_Å": 7.89, "layer_strain_when_freed_percent": {"least": -0.6, "greatest": 1.1}, "layer_spacing_in_the_crystal_Å": 9.54, "shortest_contact_between_layers_Å": 2.16}, "ground_state": {"method": "r²SCAN+rVV10", "program": "dft", "energy_above_hull_meV_per_atom": 30, "magnetic_order": "none"}, "notes_on_the_results": {"notes": ["The layer's bands touch or nearly do, so in this method any gap is under 0.05 eV.", "The remaining notes are on the crystal's structure and ground state.", "The ground state's bands, in r²SCAN+rVV10, touch or overlap only slightly, and that functional can close a real gap."]}, "run_times": {"this_property": ["r²SCAN+rVV10 single point, 8 runs (20 atoms): from 12 s (36 k-points, cell with vacuum) to 70 s (847 k-points) on 16 vCPUs (Intel Xeon), summing to 5.3 min.", "r²SCAN+rVV10 relaxation in a fixed cell, 6 runs (20 atoms): from 27 s (121 k-points, cell with vacuum, 5 steps) to 98 s (847 k-points, 8 steps) on 16 vCPUs (Intel Xeon), summing to 4.6 min.", "r²SCAN+rVV10 single point with band energies, 2 runs (20 atoms, 36 k-points, cell with vacuum): 11 s (bands at 40 k-points) and 16 s (bands at 153 k-points) on 16 vCPUs (Intel Xeon).", "Together these used 2.8 vCPU-hours."]}}